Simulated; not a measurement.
{"material": "amorphous SiO₂/largely crystalline HfO₂ with an oxide layer of Ti, at 3.6×10¹⁴ cations/cm²", "family": "thinner and thicker dipole layers between amorphous silica and largely crystalline hafnia", "design": {"dopant": "Ti", "codopant": null, "share": 50, "cations": 4}, "added_cations_1e14_per_cm2": {"Ti": 3.63}, "method": "Learned potentials made this structure. NEP89 quenched the two films, and PET-MAD relaxed them, and then, with every mass set to 25 u, melted the middle of the stack at 5000 K, held it at 3200 K for 4.5 ps, cooled it to 1400 K in 9 ps and then to 100 K, and relaxed it. r²SCAN at 500 eV (PAW, Γ point, dipole correction) then relaxed it for up to 12 steps, towards 0.12 eV/Å. Atoms tagged 0 stayed where the potentials put them, and those tagged 2 moved as one body. The undoped stacks' and crystalline oxides' values were calculated beforehand in the DFT code, with the same PAW files. A threshold shift is the vacuum step of a blank, which is the same stack with a layer of HfO₂, less this stack's. The blank's layer has as many cations as this one. What HSE06 adds to the blank is taken from a blank with eight. No cell was tested for whether bonds still join the silica to the hafnia.", "check_against_measurements": "At this dose the method failed its check. With La, Al and Y, mean shifts from the blank were 0.165 V off, where predicting no shift gives 0.166, though the three came out in the measured order. From the stack with no layer, which wasn't the check's zero, they were 0.05 V off. The measured values were interpolated or scaled from other doses, and the other elements and quantities are unchecked at this one. Measured with Ti alone, in other stacks: about +0.25 V for 1 nm of its oxide (Maeng et al., Applied Physics Letters 96, 082905, 2010).", "limits": "There is no silicon channel, gate metal or fixed charge, and the layer was put at the interface by hand. The potentials have no explicit long-range electrostatics. PET-MAD's energies favour large dipoles more than r²SCAN's do, so it probably exaggerates differences between layers. The slab's free faces can set its gap. The melt's height is fixed by an assumed volume for each oxide, which the added thickness mostly repeats.", "note": "This is one small glass. Its step scatters from glass to glass by 0.6 to 1.2 V, depending on the layer, so only the mean of many is a prediction. A state's shares are as the DFT code divides it among the atoms, and another division would give other shares.", "zero_of_the_shifts": "The blank only adds HfO₂ to HfO₂, which should shift nothing, yet its vacuum step lies 0.21 ± 0.05 V from that of the stack with no layer, for an unknown cause. So the zero of these shifts is unsure by about that much, and those from the blank were mostly more negative than the measured ones. This layer's mean shift is negative from the blank and positive from the stack with no layer, so the calculation doesn't show which way it moves a threshold.", "threshold_shift_of_all_cells_V": {"mean": -0.083, "standard_error": 0.065, "cells": 126, "mean_from_the_stack_with_no_layer": 0.122}, "r2SCAN": {"vacuum_step_hafnia_less_silica_eV": -2.14, "slab_gap_eV": 3.417, "highest_filled_state_shares": {"O": 0.95, "Si": 0.0, "Hf": 0.03, "Ti": 0.01}, "lowest_empty_state_shares": {"O": 0.24, "Si": 0.0, "Hf": 0.08, "Ti": 0.68}, "threshold_shift_V": 1.477, "largest_force_left_eV_per_angstrom": 0.072, "dopants": {"Ti": {"effective_coordination_number": 4.14, "oxygen_bond_angstrom": 1.856, "share_of_its_oxygens_on_Si": 0.25, "share_of_its_oxygens_on_Hf": 0.69}}, "Si_O_Si_bridges": 42, "oxygens_on_one_Si": 12, "O_O_bonds": 0}, "structure_from_the_learned_potentials": {"cell_angstrom": [10.5, 10.5, 27.0], "elements": "O Si Si O Si Si O O O O O O O O Si Si O Si O O Si O Si O O O O O O O O O Si Si Si Si O Si O O O O O O O O O Si Si Si O O Si O Si Si Si O O Si O Si O O O O O O O O Si O O O O Hf O Hf Hf O O Hf O O Hf O O O O O O O O O Hf O O O O Hf Hf O Hf Hf Hf O O Hf O Hf O O Hf Hf Hf O Hf O Hf Hf O Hf O O O O O O O O O O O O Hf O O Hf O O Hf Hf O O O Ti O Ti O O O Ti Ti O O O", "tags": "001111010100100111101010100001111000001110011111100001000101111000001001212112212111211222221112121212211222212222211212111111122121111222211212111111111111", "positions_angstrom": [[3.792, 8.636, 7.494], [7.759, 6.128, 5.761], [9.768, 1.291, 9.364], [5.112, 9.588, 11.876], [10.413, 8.825, 8.716], [1.262, 7.986, 11.185], [2.529, 9.743, 5.565], [3.861, 5.12, 9.669], [0.84, 8.974, 7.368], [9.58, 7.413, 8.782], [9.82, 1.981, 7.896], [0.315, 0.647, 5.876], [1.072, 8.767, 9.813], [5.934, 2.507, 5.47], [5.158, 8.145, 8.235], [6.539, 10.338, 11.656], [10.484, 8.426, 12.084], [3.225, 0.987, 8.907], [6.698, 0.63, 13.101], [5.305, 6.587, 7.853], [10.129, 0.41, 14.588], [7.894, 6.068, 7.372], [1.797, 2.023, 11.14], [7.062, 10.428, 5.425], [6.443, 3.113, 9.388], [6.581, 5.103, 5.313], [7.075, 1.338, 7.623], [5.059, 8.904, 5.187], [7.426, 7.683, 5.352], [4.92, 8.181, 9.821], [2.775, 8.431, 11.677], [6.351, 0.645, 10.229], [7.769, 3.573, 10.229], [0.003, 4.905, 5.9], [1.467, 10.311, 6.649], [2.9, 5.617, 5.694], [6.392, 8.9, 7.492], [5.436, 4.038, 5.778], [2.931, 2.162, 9.962], [1.577, 3.602, 11.446], [8.704, 2.214, 10.192], [0.161, 3.307, 5.746], [8.515, 2.015, 5.574], [7.165, 3.854, 11.72], [0.779, 9.705, 14.7], [1.301, 6.395, 10.902], [0.554, 1.321, 10.352], [9.045, 8.98, 12.615], [6.103, 1.605, 8.895], [7.073, 1.446, 6.004], [10.377, 5.223, 7.499], [4.625, 1.343, 8.202], [3.629, 8.592, 5.858], [8.604, 4.857, 9.552], [6.535, 8.962, 5.854], [9.963, 1.967, 6.276], [4.356, 5.309, 8.118], [8.53, 7.821, 13.621], [9.2, 5.596, 5.178], [5.989, 0.513, 14.589], [3.368, 10.191, 9.841], [4.003, 9.096, 10.821], [9.522, 10.179, 9.027], [1.372, 5.433, 5.226], [4.016, 4.548, 5.107], [2.956, 5.472, 7.319], [5.168, 4.098, 7.393], [2.117, 0.875, 7.723], [9.294, 10.439, 13.308], [3.246, 7.139, 5.286], [9.157, 5.873, 8.351], [9.288, 6.419, 16.092], [4.478, 7.623, 21.893], [2.86, 1.784, 15.888], [0.98, 10.438, 21.848], [6.126, 0.045, 17.734], [4.463, 9.496, 18.286], [0.98, 3.818, 20.358], [4.48, 9.069, 20.371], [2.898, 4.303, 16.324], [6.232, 5.233, 19.877], [2.75, 5.639, 17.841], [4.483, 4.128, 18.243], [8.056, 6.63, 18.322], [4.479, 3.817, 20.36], [0.669, 1.671, 14.531], [6.248, 1.98, 15.348], [6.232, 10.483, 19.887], [0.979, 5.183, 21.833], [7.977, 10.437, 21.848], [7.982, 5.184, 21.833], [2.73, 5.232, 19.878], [9.746, 3.705, 16.321], [7.849, 9.299, 18.215], [2.806, 0.267, 17.737], [7.977, 2.379, 21.889], [8.094, 4.064, 18.199], [7.977, 7.624, 21.892], [2.739, 9.612, 16.142], [6.228, 6.479, 21.463], [6.106, 5.658, 17.859], [4.477, 2.377, 21.891], [0.98, 9.071, 20.374], [1.152, 3.03, 16.12], [7.914, 2.879, 16.441], [2.73, 2.703, 20.076], [9.73, 7.956, 20.082], [7.979, 9.07, 20.372], [9.728, 10.483, 19.892], [4.58, 3.074, 16.341], [6.228, 7.956, 20.08], [2.729, 10.484, 19.889], [9.728, 6.478, 21.464], [9.728, 1.236, 21.472], [2.729, 6.479, 21.463], [0.987, 6.684, 17.724], [9.797, 5.261, 17.753], [0.979, 2.38, 21.888], [9.687, 0.16, 17.714], [6.229, 1.232, 21.47], [4.654, 1.442, 17.615], [7.84, 6.252, 14.567], [7.844, 9.347, 11.553], [1.128, 9.393, 18.192], [9.146, 0.901, 15.791], [7.795, 4.172, 14.443], [6.448, 9.989, 15.782], [9.728, 2.704, 20.078], [4.483, 10.435, 21.845], [4.556, 3.934, 14.368], [4.48, 5.183, 21.834], [4.427, 6.665, 17.763], [1.03, 4.108, 18.137], [7.839, 1.366, 17.814], [1.223, 8.264, 16.324], [9.73, 5.232, 19.876], [6.227, 2.704, 20.077], [7.978, 3.818, 20.359], [2.73, 7.958, 20.081], [0.846, 1.339, 17.478], [2.49, 0.487, 14.321], [2.729, 1.234, 21.471], [1.347, 4.251, 14.44], [0.979, 7.624, 21.892], [6.286, 4.206, 16.505], [6.279, 4.163, 13.358], [2.323, 6.758, 15.415], [8.2, 7.83, 17.02], [3.214, 5.528, 12.648], [6.778, 7.02, 16.12], [4.429, 0.323, 14.273], [2.565, 5.09, 11.049], [2.812, 5.194, 14.436], [9.735, 8.912, 16.601], [2.259, 1.136, 12.42], [6.251, 5.897, 13.386]]}, "structure_after_r2SCAN": {"cell_angstrom": [10.5, 10.5, 27.0], "elements": "O Si Si O Si Si O O O O O O O O Si Si O Si O O Si O Si O O O O O O O O O Si Si Si Si O Si O O O O O O O O O Si Si Si O O Si O Si Si Si O O Si O Si O O O O O O O O Si O O O O Hf O Hf Hf O O Hf O O Hf O O O O O O O O O Hf O O O O Hf Hf O Hf Hf Hf O O Hf O Hf O O Hf Hf Hf O Hf O Hf Hf O Hf O O O O O O O O O O O O Hf O O Hf O O Hf Hf O O O Ti O Ti O O O Ti Ti O O O", "tags": "001111010100100111101010100001111000001110011111100001000101111000001001212112212111211222221112121212211222212222211212111111122121111222211212111111111111", "positions_angstrom": [[3.792, 8.636, 7.494], [7.759, 6.128, 5.761], [9.806, 1.308, 9.365], [5.316, 9.666, 11.875], [10.459, 8.819, 8.731], [1.412, 8.117, 11.182], [2.529, 9.743, 5.565], [3.906, 5.148, 9.668], [0.84, 8.974, 7.368], [9.619, 7.407, 8.812], [9.82, 1.981, 7.896], [0.315, 0.647, 5.876], [1.178, 8.807, 9.773], [5.934, 2.507, 5.47], [5.158, 8.145, 8.235], [6.718, 10.443, 11.536], [10.664, 8.611, 12.092], [3.227, 1.029, 8.888], [7.021, 0.884, 12.837], [5.305, 6.587, 7.853], [10.519, 0.892, 14.299], [7.894, 6.068, 7.372], [1.871, 2.17, 11.044], [7.062, 10.428, 5.425], [6.449, 3.138, 9.403], [6.581, 5.103, 5.313], [7.075, 1.338, 7.623], [5.059, 8.904, 5.187], [7.426, 7.683, 5.352], [4.97, 8.243, 9.824], [2.908, 8.56, 11.696], [6.397, 0.644, 10.114], [7.81, 3.572, 10.193], [0.003, 4.905, 5.9], [1.467, 10.311, 6.649], [2.9, 5.617, 5.694], [6.392, 8.9, 7.492], [5.436, 4.038, 5.778], [2.916, 2.306, 9.807], [1.7, 3.725, 11.47], [8.71, 2.203, 10.185], [0.161, 3.307, 5.746], [8.515, 2.015, 5.574], [7.282, 3.903, 11.704], [1.123, 10.164, 14.514], [1.385, 6.518, 10.958], [0.592, 1.442, 10.345], [9.298, 9.379, 12.52], [6.097, 1.645, 8.856], [7.073, 1.446, 6.004], [10.377, 5.223, 7.499], [4.625, 1.343, 8.202], [3.629, 8.592, 5.858], [8.633, 4.854, 9.544], [6.535, 8.962, 5.854], [9.963, 1.967, 6.276], [4.356, 5.309, 8.118], [8.712, 8.426, 13.685], [9.2, 5.596, 5.178], [6.363, 1.045, 14.311], [3.45, 10.307, 9.906], [4.145, 9.209, 10.844], [9.601, 10.19, 9.069], [1.372, 5.433, 5.226], [4.016, 4.548, 5.107], [2.956, 5.472, 7.319], [5.168, 4.098, 7.393], [2.117, 0.875, 7.723], [9.691, 10.891, 13.014], [3.246, 7.139, 5.286], [9.157, 5.873, 8.351], [9.685, 6.907, 15.832], [4.933, 8.204, 21.618], [3.246, 2.241, 15.76], [1.435, 11.019, 21.574], [6.575, 0.57, 17.486], [4.902, 10.033, 18.01], [1.435, 4.399, 20.084], [4.935, 9.65, 20.096], [3.308, 4.749, 16.129], [6.687, 5.814, 19.602], [3.174, 6.206, 17.529], [4.961, 4.664, 17.969], [8.511, 7.206, 18.089], [4.934, 4.398, 20.086], [1.088, 2.139, 14.312], [6.714, 2.579, 14.886], [6.686, 11.064, 19.612], [1.434, 5.764, 21.559], [8.432, 11.018, 21.573], [8.437, 5.765, 21.559], [3.185, 5.812, 19.603], [10.182, 4.203, 16.128], [8.271, 9.844, 17.942], [3.264, 0.757, 17.461], [8.432, 2.96, 21.614], [8.458, 4.656, 17.902], [8.432, 8.205, 21.617], [3.186, 10.083, 15.852], [6.683, 7.06, 21.189], [6.548, 6.172, 17.581], [4.932, 2.958, 21.617], [1.435, 9.652, 20.099], [1.565, 3.512, 15.937], [8.349, 3.449, 16.134], [3.185, 3.284, 19.801], [10.185, 8.538, 19.807], [8.434, 9.651, 20.098], [10.183, 11.064, 19.617], [4.984, 3.578, 16.118], [6.683, 8.537, 19.806], [3.184, 11.065, 19.614], [10.184, 7.059, 21.189], [10.183, 1.817, 21.198], [3.184, 7.06, 21.189], [1.368, 7.218, 17.527], [10.231, 5.814, 17.496], [1.434, 2.96, 21.613], [10.045, 0.718, 17.433], [6.684, 1.813, 21.196], [5.146, 1.967, 17.344], [8.155, 6.683, 14.367], [8.087, 9.546, 11.43], [1.655, 9.893, 17.918], [9.53, 1.382, 15.492], [8.337, 4.61, 14.239], [6.81, 10.575, 15.534], [10.183, 3.285, 19.803], [4.938, 11.016, 21.57], [4.839, 4.328, 14.167], [4.935, 5.764, 21.559], [4.871, 7.19, 17.554], [1.47, 4.653, 17.887], [8.258, 1.917, 17.518], [1.634, 8.777, 16.126], [10.185, 5.812, 19.601], [6.682, 3.285, 19.802], [8.433, 4.4, 20.084], [3.185, 8.538, 19.806], [1.217, 1.841, 17.254], [2.861, 0.925, 14.161], [3.184, 1.815, 21.196], [1.723, 4.749, 14.27], [1.434, 8.205, 21.618], [6.685, 4.75, 16.143], [6.658, 4.407, 13.344], [2.806, 7.179, 15.374], [8.62, 8.348, 16.751], [3.525, 5.847, 12.467], [7.155, 7.489, 15.925], [4.795, 1.003, 14.033], [2.662, 5.224, 11.039], [3.216, 5.635, 14.262], [10.167, 9.412, 16.433], [2.463, 1.254, 12.237], [6.608, 6.17, 13.239]]}, "run_times": ["melt and quench of 2 cells with the learned potential PET-MAD, 64 runs (156 atoms): 2,020 to 5,730 s each on 4 vCPUs (AMD EPYC, Intel Xeon).", "r²SCAN relaxation, 128 runs (156 atoms): 102 to 724 s each on 16 vCPUs (AMD EPYC, Intel Xeon).", "HSE06 single point, 4 runs (156 atoms): 364 to 575 s each on 16 vCPUs (AMD EPYC)."]}